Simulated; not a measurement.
{"material": "amorphous Hf₅₆La₄₄ oxynitride with 24% N", "family": "amorphous high-κ oxides", "design": {"base": "Hf", "second": "La", "second_percent": 44, "third": null, "third_percent": 0, "fourth": null, "fourth_percent": 0, "nitrogen": 24}, "nominal_atomic_percent": {"Hf": 21.63, "La": 16.99, "N": 14.73, "O": 46.65}, "method": "The learned potential PET-MAD-S 1.6 cooled 6 melts of about 101 atoms (starting temperature 4400 to 4500 K) at 97 to 99 K/ps, with its pressure corrected to DFT's, to 45% of their starting temperature, and then to 300 K in a few ps. r²SCAN+rVV10 then relaxed each glass's atoms and volume at 0 K. Springs kept the hot anions from pairing. So fast a quench leaves more disorder than a real glass has, and the composition may really crystallise or unmix. VASP then calculated the cells in r²SCAN+rVV10 at one k-point, without spin. A cell counts as relaxed if no force is over 0.15 eV/Å. A learned potential proposes how the ions follow a strain or a field, and directions in which it slides are pinned. That can leave one cell's modulus a fifth too high. The moduli are Voigt's averages, an upper bound. Neighbours are counted within 1.32 times the cation's usual distance to its three nearest anions, and their means are over the cations. The mean bond length averages each kind of bond's median. The formation energy is from the elements' crystals and molecules, whose runs had their own cutoff and k-meshes, with no correction. The electrons' responses are plain r²SCAN's. The spectrum is of independent electrons on a finer mesh, with the empty bands raised by HSE06's shift. Tauc's line is fitted where α is 30,000 to 200,000 per cm, and no gap is given where it ends well below the cells' lowest transitions. The index is at 633 nm, from ε∞ in a finite field, with that spectrum's dispersion.", "check_against_measurements": {"summary": "Against measurements on dense films and bulk glasses of oxides and oxynitrides, this method's mean error, and its root-mean-square error in a change, were: density 1% low and 5% (45 cases); Young's modulus 18% low and 21% (29 cases); index 1% high and 3% (34 cases); dielectric constant κ 3% low and 37% (76 cases); Tauc gap 13% low and 23% (31 cases, and 1 with no value). Over amorphous materials of all sorts, they were 1% high and 2% for 50 bond lengths, and 1% high and 13% for 53 coordination numbers. No formation energy or thermal conductivity was compared.", "properties": {"density": {"bar": "met", "least_change_taken_as_resolved": "12%"}, "Young's modulus": {"bar": "missed, with an error in a change of 21% (23% among films), against a bar of 11% and 64% for predicting no change", "least_change_taken_as_resolved": "26%"}, "refractive index": {"bar": "missed, with an error in a change of 4.1% among films, against a bar of 3.5% and 19% for predicting no change", "least_change_taken_as_resolved": "7%"}, "dielectric constant κ": {"bar": "missed, with an error in a change of 37% (45% among films), against a bar of 15% and 90% for predicting no change", "least_change_taken_as_resolved": "57%"}, "Tauc gap": {"bar": "missed, with an error in a change of 23%, against a bar of 9% and 39% for predicting no change", "least_change_taken_as_resolved": "26%"}, "mean bond length": {"bar": "missed, with an error in a change of 2.7% among films, against a bar of 2% and 22% for predicting no change", "least_change_taken_as_resolved": "4%"}, "mean coordination number": {"bar": "missed, with an error in a change of 13% (15% among films), against a bar of 10% and 69% for predicting no change", "least_change_taken_as_resolved": "17%"}}}, "known_limit": "In the comparison with measurements, five of nine films with much La or Zr had a calculated κ of 1.6 to 1.8 times the measured one, though two of LaLuO₃ had a third too little. So a rise in κ that comes from adding either may not be real.", "density_g_per_cm3": {"mean": 7.998, "standard_error": 0.06, "cells": 6}, "youngs_modulus_gpa": {"mean": 107.099, "standard_error": 4.877, "cells": 6}, "refractive_index": {"mean": 2.24, "standard_error": 0.016, "cells": 4}, "static_dielectric_constant": {"mean": 23.316, "standard_error": 0.529, "cells": 4}, "tauc_gap_ev": {"mean": 3.731, "standard_error": 0.1, "cells": 4}, "mean_coordination": {"mean": 6.137, "standard_error": 0.071, "cells": 6}, "mean_bond_length_angstrom": {"mean": 2.291, "standard_error": 0.009, "cells": 6}, "formation_energy_ev_per_atom": {"mean": -3.223, "standard_error": 0.01, "cells": 6}, "reuss_lower_bound_on_youngs_modulus_gpa": 94.734, "neighbours": {"Hf": {"N": {"number": 1.771, "median_distance_angstrom": 2.104}, "O": {"number": 3.893, "median_distance_angstrom": 2.1}}, "La": {"N": {"number": 1.35, "median_distance_angstrom": 2.525}, "O": {"number": 5.388, "median_distance_angstrom": 2.486}}, "N": {"Hf": {"number": 2.607, "median_distance_angstrom": 2.104}, "La": {"number": 1.562, "median_distance_angstrom": 2.525}}, "O": {"Hf": {"number": 1.802, "median_distance_angstrom": 2.1}, "La": {"number": 1.961, "median_distance_angstrom": 2.486}}}, "spectrum": {"note": "Near and below the gap it includes the defect states that so fast a quench leaves.", "photon_energy_ev": [2.7, 3.2, 3.7, 4.2, 4.7, 5.2, 5.7, 6.2, 6.7], "epsilon_2": [0.0, 0.0, 0.03, 0.358, 1.276, 2.353, 3.42, 4.117, 4.633]}, "notes_on_the_results": {"remarks": ["HSE06's highest filled and lowest empty levels at Γ, which may be a defect's, lie 3.90, 3.69, 3.85, 3.55 eV apart in the cells. It puts the six levels on each side of the gap 0.86 eV further apart, on average, than r²SCAN does.", "Tauc's line is fitted to the cells' mean r²SCAN spectrum of independent electrons, raised by that much, where α is 30,000 to 200,000 cm⁻¹. α first reaches 10,000 cm⁻¹ at 3.90 eV and 100,000 cm⁻¹ at 4.65 eV.", "The cells' own indices are 2.204, 2.278, 2.226, 2.254, and those cells' mean density is 8.021 g/cm³."]}, "run_times": ["melt and quench on the learned potential PET-MAD-S 1.6 (with VASP's single points, to correct its pressure), 6 runs (101 atoms): 7,033 to 10,905 s each on 4 vCPUs (AMD EPYC).", "r²SCAN+rVV10 relaxation in VASP, 6 runs (101 atoms): 671 to 7,266 s each on 16 vCPUs (AMD EPYC, Intel Xeon).", "r²SCAN response to a field in VASP, 4 runs (101 atoms): 1,597 to 3,235 s each on 16 vCPUs (AMD EPYC, Intel Xeon).", "r²SCAN+rVV10 force constants in VASP, 4 runs (101 atoms): 789 to 1,309 s each on 16 vCPUs (AMD EPYC, Intel Xeon).", "r²SCAN+rVV10 elastic constants in VASP, 6 runs (101 atoms): 1,544 to 8,328 s each on 16 vCPUs (AMD EPYC, Intel Xeon).", "HSE06 levels in VASP, 4 runs (101 atoms): 378 to 505 s each on 16 vCPUs (AMD EPYC, Intel Xeon).", "r²SCAN optical spectrum in VASP, 4 runs (101 atoms): 919 to 1,739 s each on 16 vCPUs (AMD EPYC, Intel Xeon)."]}